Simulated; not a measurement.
{"formula": "PuCu2Si2", "space_group": "I4/mmm", "property": "orbital make-up of the electronic states", "method": {"name": "r²SCAN, with Löwdin's projections of the states", "program": "our DFT code", "known_error": "In our tests on 61 crystals, our DFT code and VASP agreed within 0.05 eV on a centre and 1 point on a share nine times in ten, but another choice of orbitals often changes a share by 10 to 60% of itself, and typically moves a centre by 0.1 eV, or by 0.3 for an early metal's d and 0.7 for a metal's p."}, "notes": ["Our DFT code projects the states on free atoms' orbitals, made orthogonal by Löwdin's method, and our own script averages over energy, so counts and shares are approximate.", "A shell's centre is the mean energy of the middle 80% of its filled states, over all its element's atoms, and its marks are the means around their 10% and 90% points. Its count includes its share of the bonds, so a formally empty shell has one too.", "Energies are from the Fermi level, and states are counted down to −12 eV, or −17 for Pu 6d and Si 3p. A shell may have gaps between its marks, so its centre is a mean and needn't be a level. Weight in a distant band can pull a mark far out, and the centre too.", "In reality the 5f states of Pu are much changed by spin–orbit coupling and by correlation, which are left out, so their figures are only a rough guide.", "Densities of states are of both spins, and are converged to about 5%, except beside narrow peaks and in dips. Those at the Fermi level are averaged over about 0.1 eV, so beside a steep edge they take in its tail.", "The rest of the states lies in shells that aren't named, such as most elements' outer s, or in no orbital, as between the atoms. Most metals' empty p shells aren't projected on, so their neighbours' counts and shares take in part of that weight.", "The d shell of Pu is wide enough to take in part of the neighbours' states, so its weight in the filled states and at the Fermi level can be too high.", "The remaining notes are on the crystal's structure and ground state.", "A partly filled 5f shell has several states in r²SCAN, and a calculation can end in one that is up to 0.1 eV per atom above the lowest, with another gap and another ranking of the magnetic orders. In our tests, r²SCAN's volumes for metals with moments on plutonium ran from 6% too small to 10% too large.", "The ground state's moments on plutonium are the spins alone, without the orbital moments that spin–orbit coupling brings. The real moments on plutonium, and their order, may be quite different, and in many such metals they vanish.", "DFT can miss strong correlation in the 5f bands of plutonium, so the real states at the Fermi level may be quite different.", "r²SCAN can give a metal moments that are too large, or that the real one lacks, and can choose the wrong order."], "caution": "The crystal's structure or ground state is in some doubt; see the notes after the results.", "structure": {"cell": {"a": 4.011, "c": 9.839}, "sites": [["Pu", "2a", 0, 0, 0], ["Cu", "4d", 0, 0.5, 0.25], ["Si", "4e", 0, 0, 0.3804]], "relaxed_in": "r²SCAN", "starting_structure": "a calculated one from the Materials Project"}, "values": {"filled_shells": {"Pu 6d": {"electrons_per_atom": 2.8, "centre_eV": -3.62, "lower_mark_eV": -9.2, "upper_mark_eV": -0.7}, "Pu 5f": {"electrons_per_atom": 5.3, "centre_eV": -1.13, "lower_mark_eV": -2.2, "upper_mark_eV": -0.4}, "Cu 3d": {"electrons_per_atom": 9.7, "centre_eV": -3.82, "lower_mark_eV": -4.8, "upper_mark_eV": -2.5}, "Si 3p": {"electrons_per_atom": 3.0, "centre_eV": -3.5, "lower_mark_eV": -6.6, "upper_mark_eV": -1.0}}, "states_at_the_fermi_level_per_eV_per_atom": 0.34, "mean_states_per_eV_per_atom_in_ranges_from_the_fermi_level": {"−1.5 to 0 eV": 0.85, "−0.3 to 0 eV": 0.41, "0 to 0.3 eV": 0.57, "0 to 1.5 eV": 0.47}, "shares_at_the_fermi_level_percent": {"Pu 5f": 57, "Si 3p": 17, "Pu 6d": 13, "Cu 3d": 7, "the rest": 6}, "states_at_the_fermi_level_per_eV_per_atom_of_its_element": {"Pu 6d": 0.21, "Pu 5f": 0.96, "Cu 3d": 0.06, "Si 3p": 0.14}}, "ground_state": {"method": "r²SCAN", "program": "our DFT code", "energy_above_hull_meV_per_atom": 0, "magnetic_order": "antiferromagnetic"}, "notes_on_the_results": {"notes": ["Within 1.5 eV of the Fermi level the density of states, per eV and atom and averaged over about 0.1 eV, is highest (1.42) at the lower end of that range. Within 1.5 eV of the Fermi level it is lowest (0.20) at +1.05 eV.", "The remaining notes are on the crystal's structure and ground state.", "Spin–orbit coupling takes the ground state's density of states at the Fermi level from 0.34 to 0.51 per eV per atom. So large a change may come from a sharp peak, and is then unreliable."]}, "run_times": {"this_property": ["Our DFT code, r²SCAN single point with density of states (20 atoms, 175 k-points, 1,170-point k-mesh for the density of states, spin-polarised): 5.0 min on 16 vCPUs (AMD EPYC)."]}}